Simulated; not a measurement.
{"series": "Core levels after adsorption of compounds of Zr on bare Rh(111)", "what_changes": "the ligands", "about": "These values are gathered from the members' own records, and the series may have further members that aren't given here. A pair of members is compared in the methods that have both. The methods disagree on it if two put it in opposite orders, each by more than any stated margin, and it's otherwise too close to tell if one is within that margin. Signs are counted likewise. A percentage is null where the mean size is within the margin. Agreement between methods doesn't show that they're right.", "quantities": [{"quantity": "Zr 3d5/2 binding energy from the Fermi level, in eV", "methods_and_checks": ["Plane-wave PAW DFT in VASP 6.6.1, as the difference of total energies with and without a core hole, corrected on a surface for the hole's periodic images. Each functional takes the same structure, which r²SCAN+rVV10 in our DFT code relaxed, mostly from a learned potential's proposal. Each element's binding energies are tied to one measured line, so the functionals' agreement on their size shows little, and it's their changes between members that test them. The runs have a frozen core, and on our test molecules r²SCAN's 2p shifts of Al, Si, P and S were on average 6 to 7% larger than all-electron PySCF's, by up to 0.6 eV, and some metals' were off by as large a share or more. A small shift whose initial- and final-state parts nearly cancel can be off by a larger one. A member with unlike atoms of an element gives the sort that its note names. Unless the quantity names an element, that atom can be of another element from one member to the next, as the one that binds comes first. Outside metals each face has its own zero, its vacuum level, so a change of binding energy between faces includes that of their potentials, and spectra wouldn't show it as it stands. Members can differ in their site and coverage, and their own records have the known errors."], "members": [{"member": "ZrCl4", "note": "3d5/2 of Zr in ZrCl4, bonded to 4 Cl, and to 4 Rh of the surface; its sort is unchecked against measurements", "r²SCAN": 180.33, "RPBE": 180.18, "PBEsol": 180.11}, {"member": "Zr(NMe2)4", "note": "3d5/2 of Zr in Zr(NMe2)4, bonded to 4 N, and to 3 Rh of the surface; its sort is unchecked against measurements", "r²SCAN": 180.02, "RPBE": 179.88, "PBEsol": 179.75}, {"member": "ZrCp(NMe2)3", "note": "3d5/2 of Zr in ZrCp(NMe2)3, bonded to 3 N and 5 C; its sort is unchecked against measurements", "r²SCAN": 180.61, "RPBE": 180.44, "PBEsol": 180.33}], "agreement": {"margin": 0.1, "all methods": {"on_each_member's_sign": {"agree": 3, "disagree": 0}, "on_each_pair's_order": {"agree": 3, "disagree": 0}}, "RPBE against r²SCAN": {"on_each_member's_sign": {"agree": 3, "disagree": 0}, "on_each_pair's_order": {"agree": 3, "disagree": 0}, "mean_difference": -0.153, "mean_absolute_difference_as_percent_of_the_mean_size": 0.1, "mean_absolute_difference_in_changes_between_members_as_percent_of_their_mean_size": 5.1}, "PBEsol against r²SCAN": {"on_each_member's_sign": {"agree": 3, "disagree": 0}, "on_each_pair's_order": {"agree": 3, "disagree": 0}, "mean_difference": -0.257, "mean_absolute_difference_as_percent_of_the_mean_size": 0.1, "mean_absolute_difference_in_changes_between_members_as_percent_of_their_mean_size": 10.2}}}, {"quantity": "shift of the named atom's line from the free molecule's, in eV", "methods_and_checks": ["Plane-wave PAW DFT in VASP 6.6.1, as the difference of total energies with and without a core hole, corrected on a surface for the hole's periodic images. Each functional takes the same structure, which r²SCAN+rVV10 in our DFT code relaxed, mostly from a learned potential's proposal. Each element's binding energies are tied to one measured line, so the functionals' agreement on their size shows little, and it's their changes between members that test them. The runs have a frozen core, and on our test molecules r²SCAN's 2p shifts of Al, Si, P and S were on average 6 to 7% larger than all-electron PySCF's, by up to 0.6 eV, and some metals' were off by as large a share or more. A small shift whose initial- and final-state parts nearly cancel can be off by a larger one. A member with unlike atoms of an element gives the sort that its note names. Unless the quantity names an element, that atom can be of another element from one member to the next, as the one that binds comes first. Outside metals each face has its own zero, its vacuum level, so a change of binding energy between faces includes that of their potentials, and spectra wouldn't show it as it stands. Members can differ in their site and coverage, and their own records have the known errors."], "members": [{"member": "ZrCl4", "note": "3d5/2 of Zr in ZrCl4, bonded to 4 Cl, and to 4 Rh of the surface; counted from free ZrCl4's Zr bonded to 4 Cl; its sort is unchecked against measurements", "r²SCAN": -3.89, "RPBE": -3.84, "PBEsol": -3.56}, {"member": "Zr(NMe2)4", "note": "3d5/2 of Zr in Zr(NMe2)4, bonded to 4 N, and to 3 Rh of the surface; counted from free Zr(NMe2)4's Zr bonded to 4 N; its sort is unchecked against measurements", "r²SCAN": -0.06, "RPBE": -0.18, "PBEsol": 0.11}, {"member": "ZrCp(NMe2)3", "note": "3d5/2 of Zr in ZrCp(NMe2)3, bonded to 3 N and 5 C; counted from free ZrCp(NMe2)3's Zr bonded to 3 N and 5 C; its sort is unchecked against measurements", "r²SCAN": 0.29, "RPBE": 0.15, "PBEsol": 0.43}], "agreement": {"margin": 0.1, "all methods": {"on_each_member's_sign": {"agree": 2, "disagree": 1}, "on_each_pair's_order": {"agree": 3, "disagree": 0}}, "RPBE against r²SCAN": {"on_each_member's_sign": {"agree": 2, "disagree": 0, "too_close_to_tell": 1}, "on_each_pair's_order": {"agree": 3, "disagree": 0}, "mean_difference": -0.07, "mean_absolute_difference_as_percent_of_the_mean_size": 7.3, "mean_absolute_difference_in_changes_between_members_as_percent_of_their_mean_size": 4.5}, "PBEsol against r²SCAN": {"on_each_member's_sign": {"agree": 2, "disagree": 0, "too_close_to_tell": 1}, "on_each_pair's_order": {"agree": 3, "disagree": 0}, "mean_difference": 0.213, "mean_absolute_difference_as_percent_of_the_mean_size": 15.1, "mean_absolute_difference_in_changes_between_members_as_percent_of_their_mean_size": 4.5}}}, {"quantity": "shift from the substrate's own line, of a surface atom that the species has changed, in eV", "methods_and_checks": ["Plane-wave PAW DFT in VASP 6.6.1, as the difference of total energies with and without a core hole, corrected on a surface for the hole's periodic images. Each functional takes the same structure, which r²SCAN+rVV10 in our DFT code relaxed, mostly from a learned potential's proposal. Each element's binding energies are tied to one measured line, so the functionals' agreement on their size shows little, and it's their changes between members that test them. The runs have a frozen core, and on our test molecules r²SCAN's 2p shifts of Al, Si, P and S were on average 6 to 7% larger than all-electron PySCF's, by up to 0.6 eV, and some metals' were off by as large a share or more. A small shift whose initial- and final-state parts nearly cancel can be off by a larger one. A member with unlike atoms of an element gives the sort that its note names. Unless the quantity names an element, that atom can be of another element from one member to the next, as the one that binds comes first. Outside metals each face has its own zero, its vacuum level, so a change of binding energy between faces includes that of their potentials, and spectra wouldn't show it as it stands. Members can differ in their site and coverage, and their own records have the known errors."], "members": [{"member": "ZrCl4", "note": "3d5/2 of surface Rh bonded to 9 Rh, and to Zr of the species; its sort is unchecked against measurements", "r²SCAN": -0.1, "RPBE": -0.13, "PBEsol": -0.17}, {"member": "Zr(NMe2)4", "note": "3d5/2 of surface Rh bonded to 9 Rh, and to N and Zr of the species; its sort is unchecked against measurements", "r²SCAN": -0.04, "RPBE": -0.07, "PBEsol": -0.08}, {"member": "ZrCp(NMe2)3", "note": "3d5/2 of surface Rh bonded to 9 Rh, and to N of the species; its sort is unchecked against measurements", "r²SCAN": -0.02, "RPBE": -0.07, "PBEsol": -0.07}], "agreement": {"margin": 0.1, "all methods": {"on_each_member's_sign": {"agree": 0, "disagree": 0, "too_close_to_tell": 3}, "on_each_pair's_order": {"agree": 0, "disagree": 0, "too_close_to_tell": 3}}, "RPBE against r²SCAN": {"on_each_member's_sign": {"agree": 0, "disagree": 0, "too_close_to_tell": 3}, "on_each_pair's_order": {"agree": 0, "disagree": 0, "too_close_to_tell": 3}, "mean_difference": -0.0367, "mean_absolute_difference_as_percent_of_the_mean_size": null, "mean_absolute_difference_in_changes_between_members_as_percent_of_their_mean_size": null}, "PBEsol against r²SCAN": {"on_each_member's_sign": {"agree": 0, "disagree": 0, "too_close_to_tell": 3}, "on_each_pair's_order": {"agree": 0, "disagree": 0, "too_close_to_tell": 3}, "mean_difference": -0.0533, "mean_absolute_difference_as_percent_of_the_mean_size": null, "mean_absolute_difference_in_changes_between_members_as_percent_of_their_mean_size": null}}}, {"quantity": "N 1s binding energy from the Fermi level, in eV", "methods_and_checks": ["Plane-wave PAW DFT in VASP 6.6.1, as the difference of total energies with and without a core hole, corrected on a surface for the hole's periodic images. Each functional takes the same structure, which r²SCAN+rVV10 in our DFT code relaxed, mostly from a learned potential's proposal. Each element's binding energies are tied to one measured line, so the functionals' agreement on their size shows little, and it's their changes between members that test them. The runs have a frozen core, and on our test molecules r²SCAN's 2p shifts of Al, Si, P and S were on average 6 to 7% larger than all-electron PySCF's, by up to 0.6 eV, and some metals' were off by as large a share or more. A small shift whose initial- and final-state parts nearly cancel can be off by a larger one. A member with unlike atoms of an element gives the sort that its note names. Unless the quantity names an element, that atom can be of another element from one member to the next, as the one that binds comes first. Outside metals each face has its own zero, its vacuum level, so a change of binding energy between faces includes that of their potentials, and spectra wouldn't show it as it stands. Members can differ in their site and coverage, and their own records have the known errors."], "members": [{"member": "Zr(NMe2)4", "note": "1s of N in Zr(NMe2)4, bonded to 2 C and Zr, and to Rh of the surface; its sort is unchecked against measurements", "r²SCAN": 398.49, "RPBE": 398.5, "PBEsol": 398.63}, {"member": "ZrCp(NMe2)3", "note": "1s of N in ZrCp(NMe2)3, bonded to 2 C and Zr, and to Rh of the surface; its sort is unchecked against measurements", "r²SCAN": 398.74, "RPBE": 398.73, "PBEsol": 398.86}], "agreement": {"margin": 0.1, "all methods": {"on_each_member's_sign": {"agree": 2, "disagree": 0}, "on_each_pair's_order": {"agree": 1, "disagree": 0}}, "RPBE against r²SCAN": {"on_each_member's_sign": {"agree": 2, "disagree": 0}, "on_each_pair's_order": {"agree": 1, "disagree": 0}, "mean_difference": 0.0, "mean_absolute_difference_as_percent_of_the_mean_size": 0.0, "mean_absolute_difference_in_changes_between_members_as_percent_of_their_mean_size": 8.0}, "PBEsol against r²SCAN": {"on_each_member's_sign": {"agree": 2, "disagree": 0}, "on_each_pair's_order": {"agree": 1, "disagree": 0}, "mean_difference": 0.13, "mean_absolute_difference_as_percent_of_the_mean_size": 0.0, "mean_absolute_difference_in_changes_between_members_as_percent_of_their_mean_size": 8.0}}}, {"quantity": "C 1s binding energy from the Fermi level, in eV", "methods_and_checks": ["Plane-wave PAW DFT in VASP 6.6.1, as the difference of total energies with and without a core hole, corrected on a surface for the hole's periodic images. Each functional takes the same structure, which r²SCAN+rVV10 in our DFT code relaxed, mostly from a learned potential's proposal. Each element's binding energies are tied to one measured line, so the functionals' agreement on their size shows little, and it's their changes between members that test them. The runs have a frozen core, and on our test molecules r²SCAN's 2p shifts of Al, Si, P and S were on average 6 to 7% larger than all-electron PySCF's, by up to 0.6 eV, and some metals' were off by as large a share or more. A small shift whose initial- and final-state parts nearly cancel can be off by a larger one. A member with unlike atoms of an element gives the sort that its note names. Unless the quantity names an element, that atom can be of another element from one member to the next, as the one that binds comes first. Outside metals each face has its own zero, its vacuum level, so a change of binding energy between faces includes that of their potentials, and spectra wouldn't show it as it stands. Members can differ in their site and coverage, and their own records have the known errors."], "members": [{"member": "Zr(NMe2)4", "note": "1s of C in Zr(NMe2)4, bonded to 3 H and N; its sort is unchecked against measurements", "r²SCAN": 285.39, "RPBE": 285.33, "PBEsol": 285.25}, {"member": "ZrCp(NMe2)3", "note": "1s of C in ZrCp(NMe2)3, bonded to 3 H and N; its sort is unchecked against measurements", "r²SCAN": 285.45, "RPBE": 285.36, "PBEsol": 285.3}], "agreement": {"margin": 0.1, "all methods": {"on_each_member's_sign": {"agree": 2, "disagree": 0}, "on_each_pair's_order": {"agree": 0, "disagree": 0, "too_close_to_tell": 1}}, "RPBE against r²SCAN": {"on_each_member's_sign": {"agree": 2, "disagree": 0}, "on_each_pair's_order": {"agree": 0, "disagree": 0, "too_close_to_tell": 1}, "mean_difference": -0.075, "mean_absolute_difference_as_percent_of_the_mean_size": 0.0, "mean_absolute_difference_in_changes_between_members_as_percent_of_their_mean_size": null}, "PBEsol against r²SCAN": {"on_each_member's_sign": {"agree": 2, "disagree": 0}, "on_each_pair's_order": {"agree": 0, "disagree": 0, "too_close_to_tell": 1}, "mean_difference": -0.145, "mean_absolute_difference_as_percent_of_the_mean_size": 0.1, "mean_absolute_difference_in_changes_between_members_as_percent_of_their_mean_size": null}}}]}